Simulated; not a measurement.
{"formula": "Ca4NiO6", "space_group": "R-3c", "property": "point defect", "of": {"defect": "interstitial Ca"}, "method": {"name": "HSE06 supercell at one k-point, with the atoms held where r²SCAN left them after a search in PBEsol, and corrected for its size", "program": "VASP 6.6.1, with our DFT code for the band gap and the permittivities, and pydefect 0.10.1 for the correction"}, "notes": ["Charges from +2 to 0 were calculated, in a supercell of 88 atoms whose images lie 11.1 Å apart. There, at one mean-value k-point, away from Γ, VASP relaxed seven defect structures with PBEsol, and then, with r²SCAN, the best at each charge that the defect held. A relaxation stops, often at its first step in the second functional, once it is predicted to gain under 4 meV more in the first or 8 meV in the second, and that gain is counted. One that runs out of steps may have up to 50 meV left. The size correction (after Kumagai and Oba) uses a static permittivity of 15.2 to 16.2 by axis.", "Only its likeliest places were calculated, so a lower one may have been missed. Only the nearest neighbours are listed, so longer bonds may be left out. The host's Ni may turn high-spin beside a defect, which wasn't sought, so lower states may have been missed.", "In such a compound of Ni, HSE06's gap may be too wide as well as too narrow, and the levels' depths err with it.", "The remaining notes are on the crystal's structure and ground state.", "The gap in r²SCAN is typically 20 to 30% too narrow, by our tests."], "caution": "Some of these results are doubtful; see the notes after them.", "structure": {"cell": {"a": 9.093, "c": 11.075}, "sites": [["Ca", "6a", 0, 0, 0.25], ["Ca", "18e", 0.3714, 0, 0.25], ["Ni", "6b", 0, 0, 0], ["O", "36f", 0.0296, 0.1846, 0.4006]], "relaxed_in": "r²SCAN", "starting_structure": "a guess, made by putting other elements into another crystal's structure, and relaxing or resizing it with learned potentials"}, "values": {"host_band_gap_eV": 3.04, "stable_charges": [2, 1, 0], "further_charges_may_be_stable": true, "transition_levels": [{"charges": "+2/+1", "above_valence_band_eV": 1.47, "below_conduction_band_eV": 1.57}, {"charges": "+1/0", "above_valence_band_eV": null, "below_conduction_band_eV": null}]}, "ground_state": {"method": "r²SCAN", "program": "our DFT code", "energy_above_hull_meV_per_atom": 0, "magnetic_order": "none"}, "notes_on_the_results": {"notes": ["VASP then ran HSE06 on two of the defect's structures and on the perfect cell, with the atoms held. Those are the states that were stable in r²SCAN or might become so, and the hybrid hasn't tested any other charge. The valence-band top is the perfect cell's highest level, moved by r²SCAN's step from its k-point to the true top, and the gap of 3.0 eV is HSE06's by our DFT code.", "As the Fermi level rises through the gap, the defect's charge goes from +2 to +1, then 0. (+2/+1) lies 1.47 eV above the valence-band top and 1.57 eV below the conduction-band bottom. (+1/0) isn't settled: at a charge of 0, a further electron may well be held like the one before it, but this method can't show by how much. It isn't known whether the defect can turn negative.", "Counting from the valence-band top, the study from r²SCAN's energies, in the same gap, has (+2/+1) at 1.87 eV; (+1/0) not settled. That study's energy at a charge of +1 isn't plain r²SCAN's, whose self-interaction tends to spread a carrier. The trapped electron's energy is taken from its orbital, as calculated in the same structure without that carrier.", "At a charge of +2, it has 6 O at 2.16 to 2.49 Å, and one Ca atom has moved 1.5 Å away from it. At a charge of +1, with one unpaired electron and 73% of the atoms' spin on one Ni, it has 6 O at 2.16 to 2.47 Å, and one Ca atom has moved 1.5 Å away from it.", "With self-interaction taken out, the study in r²SCAN traps an electron 1.17 eV from the conduction-band bottom, at a charge of +1. Methods can differ by half an eV or more on such a carrier, even on one structure."], "on_the_method": {"known_error": "This sort of defect wasn't checked systematically, but donors' levels deeper than 0.1 eV were 0.3 eV from measured ones on average, and anion vacancies' 0.5 eV."}}, "run_times": {"this_property": ["Our DFT code, r²SCAN single point (22 atoms, 32 k-points): 10 s on 4 vCPUs (Intel Xeon).", "Our DFT code, HSE06 single point (22 atoms, 32 k-points): 48 s on 16 vCPUs (Intel Xeon).", "Our DFT code, r²SCAN single point with band energies (22 atoms, 108 k-points, bands at 4 k-points): 24 s on 4 vCPUs (Intel Xeon).", "Our DFT code, r²SCAN DFPT Γ-point phonons, permittivity and Born charges with their ground state (22 atoms, 54 k-points, further k-points of its own for the field's response): 97 s on 16 vCPUs (Intel Xeon).", "pydefect, finite-size charge corrections, 15 runs: 2 to 3 s each on 4 vCPUs (AMD EPYC), summing to 38 s.", "Its runs, timed or not, include those on the perfect crystal, and the semilocal search for the defect's structures."]}}